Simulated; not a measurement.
{"formula": "Ba2HfTiN4", "space_group": "P4mm", "property": "piezoelectric response", "method": {"name": "r²SCAN, from the Berry phases and stresses of strained cells, the Born charges and the vibrations at Γ, at 0 K", "program": "dft", "known_error": "In our tests of r²SCAN on three crystals like wurtzite, d₃₃ was 2 to 20% from the measured one, and a soft crystal's coefficients, or those whose electrons' and atoms' parts largely cancel, can be much further off."}, "notes": ["The coefficients are the independent ones of one domain, in Voigt's notation, with x along a and y in the plane of a and b. e is for a held strain, and d for a free crystal. Both change sign in the inverted crystal.", "The values leave out spin–orbit coupling.", "The remaining notes are on the crystal's structure and ground state.", "The gap in r²SCAN is typically 20 to 30% too narrow, by our tests."], "values": {"largest_longitudinal_e_C_per_m2": 0.87, "largest_longitudinal_d_pC_per_N": 11.8, "largest_shear_d_pC_per_N": 12.8, "size_of_hydrostatic_d_pC_per_N": 2.2, "largest_longitudinal_g_mV_m_per_N": 57.6, "largest_thickness_coupling_k2_percent": 2.9, "largest_shear_thickness_coupling_k2_percent": 3.9, "largest_clamped_film_e31f_C_per_m2": 1.09, "largest_harvesting_figure_GPa": 6.1, "e_C_per_m2": {"e15": 0.01, "e31": 0.61, "e33": -0.87}, "d_pC_per_N": {"d15": 0.4, "d31": 4.8, "d33": -11.8}, "elastic_constants_GPa": {"C11": 180, "C12": 128, "C13": 72.6, "C33": 132, "C44": 36.6, "C66": 118}}, "structure": {"cell": {"a": 4.055, "c": 8.242}, "sites": [["Ba", "1a", 0, 0, 0], ["Ba", "1b", 0.5, 0.5, 0.3194], ["Hf", "1a", 0, 0, 0.5911], ["Ti", "1b", 0.5, 0.5, 0.7571], ["N", "1a", 0, 0, 0.3499], ["N", "1b", 0.5, 0.5, 0.976], ["N", "2c", 0.5, 0, 0.6834]], "relaxed_in": "r²SCAN", "starting_structure": "a calculated one from the Open Quantum Materials Database"}, "ground_state": {"method": "r²SCAN", "program": "dft", "energy_above_hull_meV_per_atom": 6, "magnetic_order": "none"}, "notes_on_the_results": {"notes": ["The longitudinal e is largest in size along c, at −0.87 C/m². Of that, −0.01 comes from the electrons with the atoms held, and −0.86 from the atoms' shifts, to which the vibration at 104 cm⁻¹ (53% Ba, 28% Hf and 14% N, by kinetic energy) gives −0.69.", "A plate's most nearly longitudinal thickness vibration has a coupling k² of up to 2.9%, with the plate's normal along c. Along it, the static permittivity with the cell held is 21.3, and the stiffness against stretching is 132 GPa. A shear thickness vibration's k² is up to 3.9%, with the normal along (x, y, z) = (0.53, 0.00, 0.85). Its motion is along (x, y, z) = (0.81, 0.00, −0.59), with an e of 0.59 C/m² in size and a stiffness at zero field of 40.0 GPa. The static permittivity along that normal is 24.7.", "In a film that its substrate holds in the plane, the transverse coefficient e₃₁,f, which is the charge on its faces for a stretch in the plane, is up to 1.09 C/m² in size, with the film's normal along (x, y, z) = (0.11, 0.11, 0.99). With that normal, e₃₁,f is +1.09 C/m² for a stretch along (x, y, z) = (0.71, −0.71, 0.00), against +0.92 for one across that. Of the +1.09, +0.04 comes from the electrons with the atoms held, and +1.05 from the atoms' shifts, to which the vibration at 104 cm⁻¹ (53% Ba, 28% Hf and 14% N, by kinetic energy) gives +0.84. The harvesting figure e₃₁,f²/ε is up to 6.1 GPa, with the normal along c, where the film's relative permittivity is 21.9.", "In size, the largest longitudinal d is 11.8 pC/N, along c. The largest voltage coefficient g of a plate with electrodes on its faces, which is d over the free crystal's permittivity, both along its normal, is 57.6 mV m/N, along c. The largest shear coefficient of any cut is 12.8 pC/N in size, with the field along any direction 35° from c, and the shear in a plane that contains the field. The hydrostatic coefficient, which is the polarisation that an equal pressure on all sides gives, is 2.2 pC/N in size. For a field along the polar axis, in whichever sense gives the larger result, the least of the three principal strain coefficients is −4.8 pC/N."]}, "run_times": {"this_property": ["r²SCAN DFPT Γ-point phonons, permittivity and Born charges with their ground state (8 atoms, 192 k-points, further k-points of its own for the field's response): 38 s on 16 vCPUs (AMD EPYC).", "r²SCAN single point with Berry-phase polarisation, 5 runs (8 atoms, 256 k-points): 18 to 28 s each on 4 vCPUs (AMD EPYC), summing to 2.0 min.", "Together these used 18 vCPU-minutes."]}}